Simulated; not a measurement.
{"formula": "CuMnNbS4", "space_group": "Imma", "property": "relaxed structure and formation energy", "method": {"name": "r²SCAN", "program": "dft", "known_error": "On magnetic metals in our tests, it missed measured formation enthalpies by 0.08 eV per atom and volumes by 2% on average. Its competing phases and elements may have used any of our builds. Put on one zero, their energies agreed within 0.13 meV per atom in nine of ten, but about one magnetic run in fifty ended in another state."}, "notes": ["A learned potential took the relaxation's first steps, and DFT finished it. No distortion of lower symmetry was looked for, except any that an order of spins or orbitals brings, so the crystal may be unstable against one.", "The hull is built from a list of measured and predicted phases of these elements, in the same method. Most of those were relaxed by a learned potential and then loosely by DFT, which in a few left the potential's cell as it was.", "In our tests the cohesive energies of 22 transition metals missed by 0.4 eV per atom on average, and a compound carries its elements' errors in proportion.", "The states at the Fermi level are averaged over about 0.1 eV.", "A label such as S1 counts that element's sites, in the structure's order.", "Our list of phases has no other structure of this formula, so none was compared.", "Without a U, r²SCAN can turn an insulating sulfide or selenide with moments into a metal, as r²SCAN did GaV₄S₈ in our tests, though most such metals had no gap in HSE06 either.", "r²SCAN can give a metal moments that are too large, or that the real one lacks, and can choose the wrong order."], "values": {"formation_energy_eV_per_atom": -0.923, "energy_above_hull_meV_per_atom": 41, "cohesive_energy_eV_per_atom": 4.55, "band_gap_eV": 0.0, "states_at_fermi_level_per_eV_per_atom": 0.36, "unenhanced_sommerfeld_coefficient_mJ_per_K2_per_mol_of_atoms": 0.84, "density_g_per_cm3": 4.37, "volume_Å3_per_atom": 18.43, "magnetic_order": "antiferromagnetic", "kind_of_order_is_decided_in_this_method": true, "net_moment_μB_per_formula_unit": 0.0, "dimensions_of_bonding": 3, "is_polar": false, "nearest_neighbours_Å": {"Cu–S": 2.26, "Mn–S": 2.45, "Nb–S": 2.47}, "neighbours": {"Cu": "4 S (2 at 2.26 and 2 at 2.27 Å) [CuS₄ tetrahedron]", "Mn": "6 S (4 at 2.45 and 2 at 2.60 Å) [MnS₆ octahedron, angles 85 to 95°]", "Nb": "6 S at 2.47 Å [NbS₆ octahedron]", "S1": "1 Cu at 2.27 Å, 2 Nb at 2.47 Å and 1 Mn at 2.60 Å", "S2": "1 Cu at 2.26 Å, 2 Mn at 2.45 Å and 1 Nb at 2.47 Å"}, "shortest_distances_of_other_pairs_Å": {"Nb–Nb": 3.48, "Mn–Nb": 3.59, "Mn–Mn": 3.59}, "lowest_mixture_of_other_formulas": [{"formula": "CuMn2S4", "space_group": "Fd-3m", "share_of_atoms": 0.4, "formation_energy_eV_per_atom": -0.788, "structure_is_by_analogy": true}, {"formula": "MnNb4S8", "space_group": "P6_3/mmc", "share_of_atoms": 0.371, "formation_energy_eV_per_atom": -1.306, "structure_is_from": "the Materials Project"}, {"formula": "Cu3NbS4", "space_group": "P-43m", "share_of_atoms": 0.229, "formation_energy_eV_per_atom": -0.715, "structure_is_from": "the Materials Project"}], "energy_above_that_mixture_meV_per_atom": 41}, "structure": {"cell": {"a": 6.953, "b": 7.189, "c": 10.323}, "sites": [["Cu", "4e", 0, 0.25, 0.6187], ["Mn", "4a", 0, 0, 0], ["Nb", "4c", 0.25, 0.25, 0.25], ["S", "8h", 0, 0.0052, 0.2518], ["S", "8i", 0.2382, 0.25, 0.0104]], "relaxed_in": "r²SCAN", "before_relaxation": {"source": "a calculated one from the Alexandria database", "space_group": "Imma", "cell": {"a": 6.935, "b": 7.306, "c": 10.009}, "sites": [["Cu", "4e", 0, 0.25, 0.6289], ["Mn", "4a", 0, 0, 0], ["Nb", "4c", 0.25, 0.25, 0.25], ["S", "8h", 0, 0.0045, 0.243], ["S", "8i", 0.2352, 0.25, 0.0027]]}}, "notes_on_the_results": {"notes": ["Through its 4 S, Cu shares corners with 6 Mn and 6 Nb. Through its 6 S, Mn shares edges with 2 Mn and 4 Nb, and corners with 6 Cu. Through its 6 S, Nb shares edges with 4 Mn and 2 Nb, and corners with 6 Cu.", "The formation energy is relative to fcc Cu, antiferromagnetic δ-Mn (lower in r²SCAN than its usual form), bcc Nb and orthorhombic S₈."]}, "run_times": {"relaxation_and_ground_state": ["The learned potential PET-OMat, first guess at the structure, which DFT may not use (14 atoms): 15 s on 4 vCPUs (AMD EPYC).", "r²SCAN single point (14 atoms, 48 k-points, spin-polarised): 14 s on 4 vCPUs (AMD EPYC).", "r²SCAN single point, 13 runs (spin-polarised): from 9 s (14 atoms, 192 k-points, light settings) to 48 s (56 atoms, 48 k-points, light settings) on 16 vCPUs (AMD EPYC), summing to 4.7 min.", "r²SCAN relaxation, 2 runs (14 atoms, spin-polarised): 21 s (180 k-points, 7 steps) and 23 s (144 k-points, 5 steps) on 16 vCPUs (AMD EPYC).", "r²SCAN single point with band energies (14 atoms, 7×7×7 k-mesh, bands at 246 k-points, spin-polarised): 49 s on 16 vCPUs (AMD EPYC).", "Together these used 1.7 vCPU-hours."]}}